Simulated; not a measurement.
{"formula": "UPu6O12", "space_group": "R-3", "property": "relaxed structure and formation energy", "method": {"name": "r²SCAN+U (U = 1 eV on uranium and 1 eV on Pu)", "program": "dft", "known_error": "On 18 oxides and halides of Np and Pu in our tests, each left out of the fit of its elements' energies, it missed measured formation enthalpies by 0.04 eV per atom on average, but, partly against estimated enthalpies, it put some halides 0.05 to 0.27 too low."}, "notes": ["A learned potential took the relaxation's first steps, and DFT finished it. No distortion of lower symmetry was looked for, except any that an order of spins or orbitals brings, so the crystal may be unstable against one.", "The values with spin–orbit coupling rest on a further run, with no atom moved and the spins started along c. All the others leave it out.", "The hull is built from a list of measured and predicted phases of these elements, in the same method. Most of those were relaxed by a learned potential and then loosely by DFT, which in a few left the potential's cell as it was.", "The energies of the metals with a U, and of O₂, F₂ and Cl₂, each have a shift that is fitted to measured formation enthalpies.", "The density takes Pu's mass number as 244.", "The states at the Fermi level are averaged over about 0.1 eV.", "A label such as O1 counts that element's sites, in the structure's order.", "The formation energy is relative to uranium's fitted energy, Pu's fitted energy and O₂'s fitted energy.", "Our list of phases has no other structure of this formula, so none was compared.", "The moments on uranium and plutonium are the spins alone, without the orbital moment, which opposes the spin and is usually as large or larger. The real moments on uranium and plutonium, and their order, may be quite different, or they may vanish. With five 5f electrons plutonium's real moment is about 1 μB at most, and with six it is zero, so a larger spin here doesn't mean a larger real moment.", "Uranium and plutonium have no stable isotopes, so this crystal is radioactive.", "The formation energy isn't corrected for spin–orbit coupling.", "r²SCAN+U can choose the wrong magnetic order, or give one to a crystal that really has none."], "caution": "Some of these results are doubtful; see the notes after them.", "structure": {"cell": {"a": 10.224, "c": 9.676}, "sites": [["U", "3a", 0, 0, 0], ["Pu", "18f", 0.0452, 0.254, 0.6508], ["O", "18f", 0.0353, 0.2243, 0.4013], ["O", "18f", 0.0403, 0.2021, 0.8911]], "relaxed_in": "r²SCAN+U (U = 1 eV on uranium and 1 eV on Pu)", "before_relaxation": {"source": "a calculated one from the Alexandria database", "space_group": "R-3", "cell": {"a": 10.167, "c": 9.545}, "sites": [["U", "3a", 0, 0, 0], ["Pu", "18f", 0.0444, 0.2528, 0.6515], ["O", "18f", 0.0344, 0.2233, 0.4], ["O", "18f", 0.041, 0.2063, 0.8925]]}}, "values": {"formation_energy_eV_per_atom": -3.605, "energy_above_hull_meV_per_atom": 0, "band_gap_eV": 0.0, "states_at_fermi_level_per_eV_per_atom": 0.64, "unenhanced_sommerfeld_coefficient_mJ_per_K2_per_mol_of_atoms": 1.5, "density_g_per_cm3": 10.77, "volume_Å3_per_atom": 15.37, "magnetic_order": "ferromagnetic", "kind_of_order_is_decided_in_this_method": true, "net_moment_μB_per_formula_unit": 30.0, "band_gap_with_spin_orbit_eV": 0.0, "states_at_fermi_level_with_spin_orbit_per_eV_per_atom": 0.74, "dimensions_of_bonding": 3, "is_polar": false, "nearest_neighbours_Å": {"U–O": 2.17, "Pu–O": 2.29}, "neighbours": {"U": "6 O at 2.17 Å [UO₆ octahedron, angles 82 to 98°]", "Pu": "7 O at 2.29 to 2.66 Å", "O1": "4 Pu at 2.29 to 2.43 Å", "O2": "1 U at 2.17 Å and 3 Pu (1 at 2.38, 1 at 2.43 and 1 at 2.66 Å)"}, "shortest_distances_of_other_pairs_Å": {"U–Pu": 3.75, "Pu–Pu": 3.76}, "lowest_mixture_of_other_formulas": [{"formula": "Pu2O3", "space_group": "Ia-3", "share_of_atoms": 0.439, "formation_energy_eV_per_atom": -3.512, "structure_is_from": "the Materials Project"}, {"formula": "UPuO4", "space_group": "P4/mmm", "share_of_atoms": 0.316, "formation_energy_eV_per_atom": -3.658, "structure_is_by_analogy": true}, {"formula": "Pu5O9", "space_group": "P-1", "share_of_atoms": 0.246, "formation_energy_eV_per_atom": -3.58, "structure_is_by_analogy": true}], "energy_above_that_mixture_meV_per_atom": -31}, "notes_on_the_results": {"notes": ["Through its 6 O, U shares edges with 6 Pu, and corners with 6 Pu. Through its 7 O, Pu shares edges with 1 U and 8 Pu, and corners with 1 U and 2 Pu.", "The relaxed crystal is itself among the listed phases, one from Alexandria.", "An order of the f orbitals shifts atoms by up to 0.02 Å, which is averaged out in the structure that is given. Before that averaging, half of Pu has 7 O at 2.28 to 2.68 Å and half has 7 O at 2.31 to 2.63 Å.", "Occupations of the f shells' natural orbitals, out of 1 for each spin, with U = 1 eV on Pu and 1 eV on uranium: U, majority 0.99, 0.25 × 3, 0.10, 0.08 × 2 and minority 0.19, 0.15 × 2, 0.08, 0.06 × 2, 0.00; half of Pu, majority 0.99 × 3, 0.98, 0.76, 0.13, 0.07 and minority 0.08, 0.04, 0.03 × 2, 0.02 × 2, 0.01; half of Pu, majority 0.99 × 2, 0.98 × 2, 0.90, 0.11, 0.06 and minority 0.07, 0.04, 0.03, 0.02 × 3, 0.01. These 5f orbitals are found without spin–orbit coupling, which would mix them, so the real states are combinations of them.", "The electrons with a U may settle in several states, and this is the lowest that a search found in this cell. The orbitals with a U have less symmetry than the starting structure, and the atoms were free to follow.", "Any gap is under 0.05 eV. Its Fermi level lies less than 0.1 eV below a gap of about 0.8 eV, with 1 hole between them for every 19 atoms.", "The crystal comes out as a metal with its U, which suits insulators: a U favours moments, and an order of charges or orbitals that would open a gap can be missed."]}, "run_times": {"relaxation_and_ground_state": ["The learned potential PET-OMat, first guess at the structure, which DFT may not use (19 atoms): 9 s on 4 vCPUs (Intel Xeon).", "r²SCAN+U single point, 6 runs (19 atoms, spin-polarised): from 66 s (3×3×3 k-mesh, light settings) to 5.8 min (54 k-points) on 4 vCPUs, summing to 18 min.", "r²SCAN+U single point, 22 runs (spin-polarised, light settings): from 37 s (19 atoms, 100 k-points) to 34 min (76 atoms, 32 k-points) on 16 vCPUs, summing to 2.2 h.", "r²SCAN+U search for the lowest filling of the orbitals, 3 runs (19 atoms, 3×3×3 k-mesh, spin-polarised, light settings): 93 s to 22 min each on 4 vCPUs (Intel Xeon), summing to 29 min.", "r²SCAN+U relaxation, 7 runs (19 atoms, spin-polarised): from 5.9 min (162 k-points, 7 steps) to 17 min (162 k-points, 13 steps) on 16 vCPUs, summing to 82 min.", "r²SCAN+U relaxation, with its SCF unconverged, 2 runs (76 atoms, 128 k-points, spin-polarised): 47 min and 5.8 h (4 steps) on 32 vCPUs (AMD EPYC).", "r²SCAN+U relaxation, out of memory (76 atoms, 128 k-points, spin-polarised): 7 s on 32 vCPUs (AMD EPYC).", "r²SCAN+U single point with band energies, 2 runs (19 atoms, 8×8×8 k-mesh, spin-polarised): 4.4 min (bands at 138 k-points) and 7.4 min (bands at 3 k-points) on 16 vCPUs.", "r²SCAN+U single point with density of states (19 atoms, 81 k-points, 648-point k-mesh for the density of states, spin-polarised): 2.2 min on 16 vCPUs (Intel Xeon).", "r²SCAN+U+SOC single point with density of states (19 atoms, 81 k-points, 648-point k-mesh for the density of states): 11 min on 32 vCPUs (Intel Xeon).", "Together these used 282 vCPU-hours."]}}